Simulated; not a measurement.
{"formula": "CaLa3Y2Se6", "space_group": "C2/m", "property": "plasma frequency and Fermi velocity", "method": {"name": "r²SCAN+rVV10", "program": "The DFT code and BoltzTraP2 26.3.1", "known_error": "In our tests on 28 metals, its plasma frequencies missed the measured ones by 13% in the median and were mostly too high, most of all in the magnets Fe and FeSn, at 1.7 and 2.6 times the measured."}, "notes": ["BoltzTraP2 interpolated the bands from 4057 irreducible k-points. The sums over the Fermi surface are at 300 K, without spin–orbit coupling. The plasma frequency is Drude's, unscreened. All electrons are taken to have one mean free path λ, which isn't calculated. Correlations that make electrons heavier are left out."], "values": {"plasma_frequency_eV": 3.97, "rms_fermi_velocity_1e5_m_per_s": 5.76, "resistivity_times_mean_free_path_1e-16_ohm_m2": 19.1, "lowest_plasma_frequency_eV": 3.74, "highest_plasma_frequency_eV": 4.24, "resistivity_times_mean_free_path_along_best_axis_1e-16_ohm_m2": 17.2, "resistivity_times_mean_free_path_along_worst_axis_1e-16_ohm_m2": 21.2}, "structure": {"cell": {"a": 7.215, "b": 12.509, "c": 7.338, "beta": 109.17}, "sites": [["Ca", "2a", 0, 0, 0], ["La", "2d", 0, 0.5, 0.5], ["La", "4h", 0, 0.1649, 0.5], ["Y", "4g", 0, 0.3329, 0], ["Se", "4i", 0.2581, 0, 0.7707], ["Se", "8j", 0.2447, 0.1673, 0.2322]], "relaxed_in": "r²SCAN+rVV10", "starting_structure": "a calculated one from the Alexandria database"}, "ground_state": {"method": "r²SCAN+rVV10", "program": "dft", "energy_above_hull_meV_per_atom": 17, "magnetic_order": "none"}, "notes_on_the_results": {"notes": ["The plasma frequency is 4.24 eV at 14° from [101], 3.92 along b and 3.74 at 13° from [10−1], with a root mean square of 3.97. On their own k-mesh, these sums have 0.47 states per eV and atom at the Fermi level.", "The resistivity times λ is 17.2 × 10⁻¹⁶ Ω m² at 11° from [101], 19.3 along b and 21.2 at 10° from [10−1], with a harmonic mean of 19.1."]}, "run_times": {"this_property": ["r²SCAN+rVV10 single point with band energies, 11 runs (12 atoms, 160 k-points): from 18 s (bands at 88 k-points) to 1.9 min (bands at 1,550 k-points) on 16 vCPUs, summing to 9.2 min.", "BoltzTraP2, band interpolation and Boltzmann transport, 4 runs (12 atoms, 6 bands): from 4 s (88 irreducible k-points) to 13 s (1,550 irreducible k-points) on 4 vCPUs (AMD EPYC), summing to 26 s.", "BoltzTraP2, band interpolation and Boltzmann transport (12 atoms, 6 bands, 4,057 irreducible k-points): 42 s on 32 vCPUs (AMD EPYC).", "Together these used 2.8 vCPU-hours."]}}